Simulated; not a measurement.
{"formula": "Tb3Ni13B2", "space_group": "P6/mmm", "property": "electric field gradients and quadrupole couplings", "method": {"name": "r²SCAN", "program": "our DFT code", "known_error": "In our tests on 74 crystals, none a known magnet or with a U, 83 quadrupole couplings lay typically 10% from the measured ones, but small ones can be far off, and in four salts with nearly degenerate d orbitals Fe's Mössbauer splittings were mostly 1.6 to 3 times too large."}, "notes": ["The gradients are for atoms at rest. Vzz is the tensor's principal value of largest size. A coupling is the size of eQVzz/h, for the isotope's tabulated quadrupole moment Q (Stone, IAEA, INDC(NDS)-0833, 2021). A site's number counts its element's sites in the structure's order.", "The gradients are those of the magnetic state, whose order, uneven filling of the orbitals or slight distortion can give a site a gradient or an asymmetry that the structure's symmetry forbids. Where it makes a site's atoms differ, the largest is given. An NQR line leaves out the hyperfine field of that order, which would split it.", "In our tests on five metals of lanthanides with 4f in the core, each relaxed in both codes, our DFT code's and VASP's gradients at atoms other than the lanthanide and Pt differed by up to a quarter, and small ones and their asymmetries by more.", "Any hyperfine field from the 4f moments of Tb is left out.", "The remaining notes are on the crystal's structure and ground state.", "Tb is calculated as trivalent, with its 4f electrons held in the core, so their moment and levels are left out. Its PAW file is pslibrary's, regenerated with an added f projector that was set by agreement with VASP."], "caution": "Some of these results are doubtful; see the notes after them.", "structure": {"cell": {"a": 4.909, "c": 10.799}, "sites": [["Tb", "1a", 0, 0, 0], ["Tb", "2e", 0, 0, 0.3274], ["Ni", "3g", 0.5, 0, 0.5], ["Ni", "4h", "1/3", "2/3", 0.3198], ["Ni", "6i", 0.5, 0, 0.1338], ["B", "2c", "1/3", "2/3", 0]], "relaxed_in": "r²SCAN", "starting_structure": "a measured one from the Crystallography Open Database"}, "values": {"sites": {"Tb1": {"Vzz_1e21_V_per_m2": null}, "Tb2": {"Vzz_1e21_V_per_m2": null}, "Ni1": {"Vzz_1e21_V_per_m2": -0.73, "asymmetry": 0.67, "isotope": "61Ni", "quadrupole_coupling_size_MHz": 2.86, "highest_NQR_line_MHz": 1.53}, "Ni2": {"Vzz_1e21_V_per_m2": null}, "Ni3": {"Vzz_1e21_V_per_m2": -3.64, "asymmetry": 0.06, "isotope": "61Ni", "quadrupole_coupling_size_MHz": 14.3, "highest_NQR_line_MHz": 7.14}, "B": {"Vzz_1e21_V_per_m2": -0.61, "asymmetry": 0.0, "Vzz_axis": "along c", "isotope": "11B", "quadrupole_coupling_size_MHz": 0.599, "highest_NQR_line_MHz": 0.299}}}, "ground_state": {"method": "r²SCAN", "program": "our DFT code", "energy_above_hull_meV_per_atom": 3, "magnetic_order_without_4f_moments": "antiferromagnetic", "kind_of_order_is_decided_in_this_method": false}, "notes_on_the_results": {"notes": ["In 10²¹ V/m², Vzz comes out as +19.4 (asymmetry 0.00) at Tb1 and +12.6 (asymmetry 0.00) at Tb2. That isn't given as a value, since the 4f electrons are frozen as a round shell, which leaves out their own gradient.", "In 10²¹ V/m², Vzz comes out as +0.13 (asymmetry 0.00) at Ni2. That isn't given as a value, since it changes much with the k-points.", "By Löwdin's projections, B's p orbital along the axis of Vzz holds 1.02 electrons, and the two across it 0.90 each on average. These counts move charge from anions to cations, so they compare only between sites with like neighbours, and to about 0.03 electron. In our tests an imbalance of under 0.2 electron followed the gradient poorly.", "The gradient at Ni1 and Ni3 is less sure than the known error says. In our repeats of gradients over 0.3 × 10²¹ V/m² that passed our other checks, our DFT code's and VASP's sizes differed by over a quarter at 17 of 48 sites of Ni and 12 of 44 of Ir, against 4% of all others.", "At Ni1 and Ni3, a coarser mesh of k-points may change the gradient by up to a quarter, or by 0.04 × 10²¹ V/m² where it is small.", "The remaining notes are on the crystal's structure and ground state.", "The magnetic order is undecided, since the lowest states are too close to rank with confidence. DFT often gives a metal weak moments, outside its 4f shells, that the real one lacks, so this one's may not be real. In the real crystal, ordered 4f spins can induce such weak moments, and set their order."]}, "run_times": {"this_property": ["Our DFT code, r²SCAN single point with electric field gradients, 2 runs (36 atoms, spin-polarised): 63 s (162 k-points) and 85 s (363 k-points) on 16 vCPUs (AMD EPYC).", "Our DFT code, r²SCAN single point (36 atoms, 300 k-points, spin-polarised): 89 s on 16 vCPUs (AMD EPYC).", "Together these used 63 vCPU-minutes."]}}